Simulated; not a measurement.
{"formula": "RbEuO2", "space_group": "R-3m", "property": "magnetic ordering temperature, exchange couplings and magnons", "method": {"name": "r²SCAN+U (U = 5.4 eV on Eu) linear response, with a classical Monte Carlo", "program": "The DFT code and UppASD 6.0.2", "known_error": "Our tests had too few crystals with such spins to give its error."}, "notes": ["These values belong to the calculated collinear order, which may well not be the real one, and another order would have others.", "The spins are turned slightly, with all the electrons free to relax, and the energy is mapped on E = −Σ J e·e over pairs of unit vectors, so a positive J favours parallel spins.", "The response is on a k-mesh of 256 points, with 52 empty bands and a smearing of 0.05 eV.", "The Curie–Weiss temperature is much rougher than an ordering temperature, and can have the wrong sign where couplings compete.", "With the same couplings, quantum spins S would have mean-field and Curie–Weiss temperatures (S + 1)/S times as large as these classical ones.", "The model leaves out the spins' dipolar energy, which matters where they order at a few kelvin.", "With a U the couplings and magnons may still be too strong. Classical spins order too low, which can hide that in the temperature.", "The remaining notes are on the crystal's structure and ground state.", "r²SCAN puts Eu's filled 4f levels too high, which narrows the gap of a compound of divalent Eu or closes it, and its volume can be 5% too small. It also binds trivalent Eu too weakly, by about 0.6 eV for each Eu atom beyond its usual error, in our test against measurement.", "Beside the open 4f shell of trivalent Ce, Eu or Yb, the gap in r²SCAN usually opens at the 4f levels, and was 4 to 8 times too narrow in our tests on five oxides.", "r²SCAN can choose the wrong magnetic order, or give one to a crystal that really has none."], "caution": "Some of these results are doubtful; see the notes after them.", "structure": {"cell": {"a": 3.581, "c": 19.412}, "sites": [["Rb", "3a", 0, 0, 0], ["Eu", "3b", 0, 0, 0.5], ["O", "6c", 0, 0, 0.2258]], "relaxed_in": "r²SCAN", "starting_structure": "a measured one from the Crystallography Open Database"}, "values": {"curie_temperature_K": null}, "ground_state": {"method": "r²SCAN", "program": "dft", "energy_above_hull_meV_per_atom": 0, "magnetic_order": "ferromagnetic", "kind_of_order_is_decided_in_this_method": false}, "notes_on_the_results": {"notes": ["None of the figures below is given as a value, since its Eu has the moment of the trivalent ion, whose real orbital moment cancels its spin, so that the real crystal may lack the model's spins on Eu.", "In this calculation it is an insulator. Its spins are Eu 6.00 μB, with what they induce around them.", "The chief couplings in meV, each with the first atom's number of such neighbours: Eu–Eu +0.44 (6 at 3.58 Å).", "All of one atom's couplings add up to: Eu +2.60 meV. The model fades them out between 7 and 14 Å, and each sum is of the faded ones, though the chief couplings are given whole.", "This order isn't quite stable in the model, but cooling it in UppASD finds nothing that is lower by a thousandth of its energy.", "In a classical Monte Carlo (UppASD) it orders at 4.8 K, against 10 K in mean field. In one direction its order has next to no stiffness, since its layers or chains are hardly coupled or since couplings cancel, and a lone layer or chain of such spins never quite orders. So the Monte Carlo's figure is only an estimate: the temperature at which the order spreads across the finite sample that was simulated, or across one of its layers. Whether and where the real crystal orders would depend on its anisotropy and on quantum fluctuations, which are left out. The Curie–Weiss temperature is +10 K.", "Since this order isn't stable in the model, it has no magnons.", "In our tests this response put near neighbours' couplings up to about 4 meV too far in favour of the order that it started from. With couplings as weak as these, that can decide whether the order is stable, and raise its temperature and its magnons' energies and speeds.", "The remaining notes are on the crystal's structure and ground state.", "Its Eu has a moment of about 6 μB, which marks it as trivalent, or nearly so. The real trivalent ion has no moment in its ground state, since its orbital moment, which is left out here, cancels its spin. r²SCAN also puts its one empty majority-spin 4f level at or just above the Fermi level, which closes any real gap or makes it far too narrow.", "The magnetic order is undecided, since the lowest states are too close to rank with confidence."]}, "run_times": {"this_property": ["r²SCAN+U single point (4 atoms, 242 k-points, spin-polarised, light settings): 5 s on 4 vCPUs (AMD EPYC).", "r²SCAN+U single point with exchange couplings (4 atoms, 256 k-points, spin-polarised): 79 s on 4 vCPUs (AMD EPYC).", "UppASD, classical Heisenberg Monte Carlo temperature scan with the model's ground state (1 spin and 75 couplings per cell, supercells of some thousands of spins): 43 s on 16 vCPUs (AMD EPYC).", "Together these used 17 vCPU-minutes."]}}